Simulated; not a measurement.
{"formula": "NiTiO3", "space_group": "R-3", "property": "the electronic and static permittivities, Born charges and optical vibrations at Γ", "method": {"name": "the dielectric response, starting from the crystal as relaxed in r²SCAN", "program": "our DFT code", "run_in": "r²SCAN, with HSE06's ε∞", "as_run": ["Our DFT code calculated the vibrations at Γ and the Born charges in r²SCAN, from the forces and the Berry phases with atoms moved, for the relaxed crystal, in its magnetic order. Perturbation theory here doesn't take that functional with spin, so the electronic permittivity is HSE06's, on the same structure. In our tests HSE06's electronic permittivity was 5% below the measured one in MnO, and 7 to 25% below PBEsol+U's in four oxides."], "by_quantity": ["birefringence: HSE06, on the structure from r²SCAN, of the electrons alone, at long wavelengths; in size", "electronic permittivity: HSE06, on the structure from r²SCAN", "refractive index: HSE06, on the structure from r²SCAN, of the electrons alone, at long wavelengths"], "in_general": "Perturbation theory gives the electronic permittivity and, except in most magnets, the Born charges. Where it can't take the ground state's functional, another stands in. Harmonic vibrations give the ions' part. Against measurements, r²SCAN's electronic permittivity was typically 5% off (HSE06's 2%), at worst 31% high or 66% low, and the top frequency 3%. Across 120 crystals, r²SCAN's static permittivity was typically 4% off below 20, and 21% above. Our DFT code gives the electrons' response and force constants. A repeat uses VASP. Our own scripts take slopes where runs give only forces or Berry phases, impose symmetry and sum rules, find the modes, and apply Gonze and Lee's formulas."}, "notes": ["Our DFT code calculated the vibrations at Γ and the Born charges in r²SCAN, from the forces and the Berry phases with atoms moved, for the relaxed crystal, in its magnetic order. Perturbation theory here doesn't take that functional with spin, so the electronic permittivity is HSE06's, on the same structure. In our tests HSE06's electronic permittivity was 5% below the measured one in MnO, and 7 to 25% below PBEsol+U's in four oxides."], "structure": {"cell": {"a": 5.025, "c": 13.726}, "sites": [["Ni", "6c", 0, 0, 0.1507], ["Ti", "6c", 0, 0, 0.3567], ["O", "18f", 0.0141, 0.6997, 0.2528]], "relaxed_in": "r²SCAN", "starting_structure": "a measured one from the Crystallography Open Database"}, "values": {"electronic_permittivity": "5.16 (in HSE06, on the structure from r²SCAN)", "static_permittivity": 19.0, "refractive_index": "2.272 (in HSE06, on the structure from r²SCAN)", "birefringence": "0.154 (in HSE06, on the structure from r²SCAN)", "lowest_optical_vibration_at_Γ_in_cm⁻¹": "195 (in r²SCAN)", "highest_vibration_at_Γ_without_the_longitudinal_shift_in_cm⁻¹": "695 (in r²SCAN)", "highest_vibration_at_Γ_with_the_longitudinal_shift_in_cm⁻¹": 799}, "notes_on_the_results": {"notes": ["Electronic permittivity ε∞, with the ions held: 5.39 in the plane of a and b and 4.70 along c, with a mean of 5.16. Well below the gap and above the vibrations, the mean gives a refractive index of 2.272, and the birefringence is 0.154, with the lower index for a field along c.", "Born charges in e, as means over directions: Ni +2.23, Ti +5.26 (principal values +4.03, +5.88 and +5.88), O −2.50 (principal values −3.77, −2.39 and −1.33).", "Static permittivity, with the ions free and the cell held: 21.7 in the plane of a and b and 13.7 along c, with a mean of 19.0. Of the 13.9 that the ions add to the mean, 6.54 comes from the vibration at 307 cm⁻¹ (kinetic energy 79% O and 16% Ni), 2.10 from that at 545 cm⁻¹ (87% O and 13% Ti) and 1.67 from that at 283 cm⁻¹ (54% Ni and 42% O). The lowest vibration that adds 0.1 or more is at 236 cm⁻¹ (47% Ti and 44% Ni), and adds 0.79. The polar vibrations' mean frequency, weighted by what each adds and taken over inverse squares, is 333 cm⁻¹.", "Optical vibrations at Γ, without the longitudinal shift, run from 195 to 695 cm⁻¹, and number 27. The lowest one's kinetic energy is 82% Ni and 17% Ti, and the highest one's 98% O. With the field that a long polar wave brings, the highest frequency in any direction is 799 cm⁻¹, and that vibration's kinetic energy is 69% O and 29% Ti.", "For comparison, the crystal was relaxed again and calculated wholly in PBEsol, with a U of 6.2 eV on Ni. Its volume there is 0.5% larger. That gives a mean electronic permittivity of 5.95 and a static one of 20.1, with the lowest vibration at 191 cm⁻¹."]}, "run_times": {"this_calculation": ["Our DFT code, r²SCAN finite-difference Γ-point phonons with their ground state (20 atoms, 81 k-points, spin-polarised): 12 min on 16 vCPUs (Intel Xeon).", "Our DFT code, r²SCAN single point with Berry-phase polarisation, 11 runs (20 atoms, 6×6×6 k-mesh, spin-polarised): 66 s to 3.9 min each on 16 vCPUs, summing to 26 min.", "Our DFT code, HSE06 single point (20 atoms, 25 k-points, spin-polarised): 2.1 min on 16 vCPUs (AMD EPYC).", "Our DFT code, HSE06 DFPT permittivity and Born charges with their ground state (20 atoms, 25 k-points, spin-polarised): 7.1 min on 32 vCPUs (Intel Xeon).", "Our DFT code, PBEsol+U single point (20 atoms, 49 k-points, spin-polarised): 30 s on 4 vCPUs (Intel Xeon).", "Our DFT code, PBEsol+U single point (20 atoms, 242 k-points, spin-polarised): 14 s on 16 vCPUs (Intel Xeon).", "Our DFT code, PBEsol+U relaxation (20 atoms, 49 k-points, spin-polarised, 6 steps): 59 s on 16 vCPUs (Intel Xeon).", "Our DFT code, PBEsol+U single point with band energies, 3 runs (20 atoms, 242 k-points, spin-polarised): from 16 s (bands at 30 k-points) to 69 s (bands at 31 k-points) on 16 vCPUs (Intel Xeon), summing to 2.3 min.", "Our DFT code, PBEsol+U DFPT Γ-point phonons, permittivity and Born charges with their ground state (20 atoms, 49 k-points, 128-point k-mesh for the field's response in a reduced basis, spin-polarised): 25 min on 16 vCPUs (Intel Xeon).", "Together these used 22 vCPU-hours."]}}